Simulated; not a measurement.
{"formula": "BaPtAs2", "space_group": "P2/m", "property": "Bader charges", "method": {"name": "r²SCAN+rVV10, with Bader's analysis of the density", "program": "our DFT code", "known_error": "In our tests on over 100 crystals, our DFT code's and VASP's mean charges of an element differed by 0.01 e in the median, and by about 0.3 e at most, in perchlorates, where our DFT code's match a calculation with all the electrons."}, "notes": ["A Bader charge is not an oxidation state: in a salt it's usually smaller, and in an alloy it also counts how the atoms share the space.", "Our own script averages the atoms' charges, and gives any maximum of the density on a bond between two like atoms of a non-metal or metalloid to those atoms.", "Electrons between the atoms, as in an electride, count as an atom's unless the density has a maximum there.", "The values leave out spin–orbit coupling."], "values": {"mean_charges_e": {"Ba": 1.34, "Pt": -0.64, "As": -0.35}, "mean_basin_volumes_Å3": {"Ba": 26.2, "Pt": 24.9, "As": 24.4}}, "structure": {"cell": {"a": 4.782, "b": 4.062, "c": 5.268, "beta": 102.31}, "sites": [["Ba", "1a", 0, 0, 0], ["Pt", "1g", 0.5, 0, 0.5], ["As", "2n", 0.2563, 0.5, 0.6291]], "relaxed_in": "r²SCAN+rVV10", "starting_structure": "a calculated one from the Alexandria database"}, "ground_state": {"method": "r²SCAN+rVV10", "program": "our DFT code", "energy_above_hull_meV_per_atom": 22, "magnetic_order": "none"}, "notes_on_the_results": {"notes": ["The remaining notes are on the crystal's structure and ground state.", "Another structure of this formula, one from the Materials Project in space group Cmcm, lies 9 meV per atom below the crystal."]}, "run_times": {"this_property": ["Our DFT code, r²SCAN+rVV10 single point with Bader charges (4 atoms, 2,016 k-points): 18 s on 16 vCPUs (AMD EPYC)."]}}